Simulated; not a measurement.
{"formula": "SrSiO3", "space_group": "P-1", "property": "doping limits", "method": {"name": "r²SCAN supercells of the charged native defects, at one k-point, corrected for their size, and set against HSE06's band edges", "program": "VASP 6.6.1, with our DFT code for the band edges and the permittivity, and pydefect 0.10.1 for the correction", "known_error": "Where two crystals' limits differed by 0.75 eV or more, the one with the lower value had reached the higher measured carrier density in 26 of 26 p-type pairs, mostly against three oxides, and 36 of 47 n-type ones, and in wide gaps the limits can be too hopeful by 0.7 eV or more."}, "notes": ["The limits are from vacancies of Sr, Si and O; the vacancy of a whole Si₃O₉ ion; interstitial Sr, Si and O; the antisites O on Sr, O on Si, Sr on O, Si on O and Si on Sr. Of the sites of O, only three were calculated. Net charges are in brackets, with any spin. With its electrons paired, each is taken at its usual charges, or, if it has none, at growing charges of both signs, up to one that is too great for it, and beyond 4 only as far as its ions' full charges lead. Unpaired electrons are tried where one of those states has a level for them. A listed state needn't be the defect's stable one anywhere in the gap, and at a high charge may include carriers that the host traps beside it. No molecular ion was calculated as an interstitial. The supercell has 90 atoms, and its images lie 11.0 Å apart. There, at one mean-value k-point, away from Γ, VASP relaxed 136 defect structures with PBEsol, and then, with r²SCAN, each defect's best at each charge that it held. A relaxation stops, often at its first step in the second functional, once it is predicted to gain under 4 meV more in the first or 8 meV in the second, and that gain is counted. One that runs out of steps may have up to 50 meV left. The size correction (after Kumagai and Oba) uses a static permittivity of 7.7 to 8.3 by axis.", "A limit is the Fermi level at which the first of these native defects costs nothing, and says nothing of whether a dopant dissolves or is shallow.", "The remaining notes are on the crystal's structure and ground state.", "A real form can lie above another if it is made at high pressure or temperature. DFT can also misrank two forms, as r²SCAN puts rutile above anatase, and hcp Co above bcc.", "The gap in r²SCAN is typically 20 to 30% too narrow, by our tests."], "caution": "Some of these results are doubtful; see the notes after them.", "structure": {"cell": {"a": 6.944, "b": 6.957, "c": 9.705, "alpha": 69.54, "beta": 83.24, "gamma": 75.49}, "sites": [["Sr", "2i", 0.0789, 0.4124, 0.3373], ["Sr", "2i", 0.2402, 0.251, 0.9976], ["Sr", "2i", 0.4127, 0.7704, 0.349], ["Si", "2i", 0.0445, 0.0179, 0.7044], ["Si", "2i", 0.2691, 0.7698, 0.9786], ["Si", "2i", 0.3849, 0.6636, 0.7071], ["O", "2i", 0.0318, 0.7413, 0.3943], ["O", "2i", 0.1335, 0.6034, 0.0554], ["O", "2i", 0.1363, 0.1009, 0.2611], ["O", "2i", 0.1373, 0.9937, 0.862], ["O", "2i", 0.2342, 0.8939, 0.622], ["O", "2i", 0.2731, 0.4756, 0.7377], ["O", "2i", 0.3822, 0.8371, 0.0824], ["O", "2i", 0.4254, 0.3718, 0.4004], ["O", "2i", 0.4403, 0.6866, 0.8612]], "relaxed_in": "r²SCAN", "starting_structure": "a calculated one from the Materials Project"}, "values": {"host_band_gap_eV": 6.19, "p_type_limit_above_valence_band_eV": 0.54, "n_type_limit_below_conduction_band_eV": 0.64, "growth_for_these_limits": "the best for each doping", "are_only_lower_bounds": true}, "ground_state": {"method": "r²SCAN", "program": "our DFT code", "energy_above_hull_meV_per_atom": 16, "magnetic_order": "none"}, "notes_on_the_results": {"notes": ["Aligned by the mean electrostatic potential, HSE06's valence-band top lies 0.81 eV below r²SCAN's, and its conduction-band bottom 0.23 eV above r²SCAN's, whose gap is 5.15 eV with the supercell's settings. The chemical potentials are bounded by the crystal's competing phases, calculated in our DFT code with r²SCAN at 0 K, and by O₂ at 1000 K and 1 bar, with free energies from CODATA and the NIST-JANAF tables. Any lower form of its own formula is ignored.", "p-type limit: 0.54 eV, counted from the valence-band top into the gap. With the Fermi level there, the O vacancy (2+) costs nothing. This is in the growth that favours p-type doping most, with chemical potentials, counted from the elements at 0 K, of −5.70 eV for Sr, −7.27 eV for Si and −1.10 eV for O, in equilibrium with O₂ gas at 1000 K and 1 bar and solid Sr₂SiO₄ from the Materials Project.", "In that growth, with the Fermi level at the valence-band top, the formation energies, in the order in which the donors would pin it, are −1.07 eV for the O vacancy (2+), −3.15 eV for the Si₃O₉ vacancy (6+), −0.97 eV for interstitial Sr (2+), −1.38 eV for interstitial Si (4+), −1.16 eV for the Si₃O₉ vacancy (5+, spin 1/2), −0.41 eV for Si on Sr (2+), −0.80 eV for Sr on O (4+), 1.86 eV for interstitial Si (3+, spin 1/2), 3.13 eV for Si on O (5+, spin 1/2), 1.97 eV for Sr on O (3+, spin 1/2), 3.54 eV for Si on O (4+), 5.92 eV for Si on O (3+, spin 1/2), 3.96 eV for Sr on O (2+), 3.08 eV for the O vacancy (+, spin 1/2), 3.77 eV for interstitial Sr (+, spin 1/2), 8.08 eV for Si on O (2+), 4.18 eV for Si on Sr (+, spin 1/2), 4.96 eV for O on Si (+, spin 1/2), 8.66 eV for Sr on O (+, spin 1/2) and 11.47 eV for Si on O (+, spin 1/2). For Si on O (6+) there is only a rough estimate from PBEsol, by which it would pin the Fermi level later. Around the O vacancy (2+), one O atom nearby moves 2.2 Å, into the empty site (so that the vacancy is then on that atom's site), and then has 1 Si at 1.57 Å, while 2 other O atoms move 1.4 to 1.9 Å.", "n-type limit: 0.64 eV, counted from the conduction-band bottom into the gap. With the Fermi level there, the Sr vacancy (2−) costs nothing. This is in the growth that favours n-type doping most, with chemical potentials, counted from the elements at 0 K, of −2.07 eV for Sr, 0.00 eV for Si and −4.73 eV for O, in equilibrium with elemental Si and solid Sr₂SiO₄ from the Materials Project.", "In that growth, with the Fermi level at the conduction-band bottom, the formation energies, in the order in which the acceptors would pin it, are −1.27 eV for the Sr vacancy (2−), −0.33 eV for interstitial O (2−), 0.99 eV for the Si vacancy (4−), 1.40 eV for O on Sr (4−), 1.32 eV for Si on O (2−), 4.28 eV for O on Si (6−), 2.89 eV for the Si vacancy (3−, spin 1/2), 2.91 eV for O on Sr (3−, spin 1/2), 5.14 eV for O on Si (5−, spin 1/2), 5.42 eV for O on Si (4−), 2.23 eV for Si on O (−, spin 1/2), 7.30 eV for O on Si (3−, spin 1/2), 5.15 eV for O on Sr (2−), 2.70 eV for interstitial O (−, spin 1/2), 12.43 eV for Sr on O (4−), 3.43 eV for the Sr vacancy (−, spin 1/2), 7.44 eV for Sr on O (2−), 9.15 eV for O on Si (2−), 6.82 eV for Sr on O (−, spin 1/2), 9.32 eV for O on Sr (−, spin 1/2) and 11.85 eV for O on Si (−, spin 1/2). Where a defect costs more at a greater charge, by these energies it never takes that charge with the Fermi level in the gap. For a lower form of O on Si (6−) and a lower form of Sr on O (4−) there is only a rough estimate from PBEsol, by which each would pin the Fermi level later. Around the Sr vacancy (2−), its 6 nearest O (at first 2.49 to 2.68 Å away) move by 0.2 to 0.4 Å outwards.", "HSE06 often falls short in a gap this wide. DD-RSH-CAM, a hybrid whose exact exchange follows the crystal's screening in r²SCAN, puts the band edges 8.6 eV apart, by our DFT code and without spin–orbit coupling. In oxides that is often 0.5 eV or more too wide. With its edges in place of HSE06's, the same defects would give a p-type limit of 2.23 eV and an n-type limit of 1.31 eV. That can't be trusted across so large a difference, but the limits from HSE06 are probably too hopeful.", "The Si₃O₉ vacancy (7+), O on Sr (2+), O on Sr (+) and O on Si (2+) are left out, since each doesn't hold that charge here, and takes electrons from the valence band or from distant atoms. Sr on O (3−), Si on O (4−) and Si on O (3−) are left out, since each doesn't hold that charge here, and gives electrons to the conduction band or to distant atoms. Whether a defect holds a charge was tested only in PBEsol or r²SCAN, so a state that is left out might be held with the Fermi level between r²SCAN's band edge and HSE06's. The p-type limit lies beyond r²SCAN's own band edge, so such a state could pin the Fermi level sooner. One of the runs for O on Sr (4−) gave no usable energy, so a cheaper form may have been missed. A hole or an electron in a wide orbital that is made of a band's own states is taken to move with that band's edge from r²SCAN to HSE06. The formation energies above include that change, which is 0.46 eV for Sr on O (4−).", "A self-trapped hole in the perfect crystal, which isn't counted here, costs nothing with the Fermi level 0.95 eV above the valence-band top, so by this method it pins the Fermi level there first.", "The remaining notes are on the crystal's structure and ground state.", "The crystal lies 16 meV per atom above another structure of this formula, a measured one (COD 2006166) in space group C2/c."]}, "run_times": {"this_property": ["Our DFT code, r²SCAN single point (30 atoms, 24 k-points): 8 s on 16 vCPUs (AMD EPYC).", "Our DFT code, HSE06 single point with band energies (30 atoms, 18 k-points, bands at 3 k-points): 2.3 min on 16 vCPUs (AMD EPYC).", "Our DFT code, r²SCAN single point with band energies (30 atoms, 60 k-points, bands at 4 k-points): 12 s on 16 vCPUs (AMD EPYC).", "Our DFT code, r²SCAN DFPT Γ-point phonons, permittivity and Born charges with their ground state (30 atoms, 24 k-points, further k-points of its own for the field's response): 94 s on 16 vCPUs (AMD EPYC).", "pydefect, finite-size charge corrections, 176 runs: 2 to 4 s each on 4 vCPUs, summing to 6.8 min.", "Our DFT code, r²SCAN DFPT permittivity and Born charges with their ground state (30 atoms, 24 k-points, further k-points of its own for the field's response): 28 s on 16 vCPUs (AMD EPYC).", "Our DFT code, RPA@r²SCAN dielectric matrix at one q-point with its ground state (30 atoms, 2 k-points, 1,773 empty bands, 150 eV screening cutoff): 1.7 min on 16 vCPUs (AMD EPYC).", "Our DFT code, DD-RSH-CAM single point (30 atoms, 18 k-points): 2.1 min on 16 vCPUs (AMD EPYC).", "Our DFT code, DD-RSH-CAM's screened stand-in single point with band energies (30 atoms, 18 k-points, bands at 3 k-points): 4.1 min on 16 vCPUs (AMD EPYC).", "Its runs, timed or not, include those on the perfect crystal, and any on an element, but not those behind its hull of competing phases."]}}